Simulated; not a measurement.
{"material": "amorphous SiO₂/largely crystalline HfO₂ with an oxide layer of 75% Ge and 25% B", "family": "dipole layers between amorphous silica and largely crystalline hafnia", "design": {"dopant": "Ge", "codopant": "B", "share": 25}, "added_cations_1e14_per_cm2": {"B": 1.81, "Ge": 5.44}, "method": "Learned potentials made this structure. NEP89 quenched the two films, and PET-MAD relaxed them, and then, with every mass set to 25 u, melted the middle of the stack at 5000 K, held it at 3200 K for 4.5 ps, cooled it to 1400 K in 9 ps and then to 100 K, and relaxed it. r²SCAN at 500 eV (PAW, Γ point, dipole correction) then relaxed it for up to 12 steps, towards 0.12 eV/Å. Atoms tagged 0 stayed where the potentials put them, and those tagged 2 moved as one body. The undoped stacks' and crystalline oxides' values were calculated beforehand in the DFT code, with the same PAW files. A threshold shift is the vacuum step of a blank, which is the same stack with a layer of HfO₂, less this stack's.", "check_against_measurements": "This method missed its check: for six elements, differences between mean shifts were 0.32 V off, where 0.25 was allowed and predicting no change gives 0.44. That supports a large change's direction, and not its size. The other quantities are unchecked. No measured shift was compared for B. No measured shift was compared for Ge.", "limits": "There is no silicon channel, gate metal or fixed charge, and the layer was put at the interface by hand. The potentials have no explicit long-range electrostatics. PET-MAD's energies favour large dipoles more than r²SCAN's do, so it probably exaggerates differences between layers. The slab's free faces can set its gap. The melt's height is fixed by an assumed volume for each oxide, which the added thickness mostly repeats.", "note": "This is one small glass. Its step scatters from glass to glass by 0.6 to 1.2 V, depending on the layer, so only the mean of many is a prediction. A state's shares are as the DFT code divides it among the atoms, and another division would give other shares.", "zero_of_the_shifts": "The blank only adds HfO₂ to HfO₂, which should shift nothing, yet its vacuum step lies 0.26 ± 0.05 V from that of the stack with no layer, for an unknown cause. So the zero of these shifts is unsure by about that much, and those from the blank were mostly more negative than the measured ones. This layer's mean shift is negative from the blank and positive from the stack with no layer, so the calculation doesn't show which way it moves a threshold.", "threshold_shift_of_all_cells_V": {"mean": -0.161, "standard_error": 0.087, "cells": 124, "mean_from_the_stack_with_no_layer": 0.099}, "r2SCAN": {"vacuum_step_hafnia_less_silica_eV": -1.252, "slab_gap_eV": 4.023, "highest_filled_state_shares": {"O": 0.93, "Si": 0.0, "Hf": 0.07, "Ge": 0.0, "B": 0.0}, "lowest_empty_state_shares": {"O": 0.54, "Si": 0.0, "Hf": 0.37, "Ge": 0.08, "B": 0.0}, "threshold_shift_V": -0.307, "largest_force_left_eV_per_angstrom": 0.07, "dopants": {"B": {"effective_coordination_number": 2.99, "oxygen_bond_angstrom": 1.373, "share_of_its_oxygens_on_Si": 0.33, "share_of_its_oxygens_on_Hf": 0.33}, "Ge": {"effective_coordination_number": 4.14, "oxygen_bond_angstrom": 1.764, "share_of_its_oxygens_on_Si": 0.26, "share_of_its_oxygens_on_Hf": 0.57}}, "Si_O_Si_bridges": 44, "oxygens_on_one_Si": 8, "O_O_bonds": 0}, "structure_from_the_learned_potentials": {"cell_angstrom": [10.5, 10.5, 29.0], "elements": "O O Si O O O O Si Si O O Si O O O Si O O Si Si Si O O Si O O O Si O O Si Si O O O O O Si Si O O O Si Si O O Si O O Si O O O O O O O O O Si O Si Si O O O O Si Si O O Si O Hf O Hf O Hf Hf O O Hf Hf O O O O Hf O O O O O O O Hf O Hf O Hf O Hf O O Hf O O Hf O O O Hf O Hf O O O O O Hf O O O Hf O O O O Hf Hf O Hf Hf Hf O O O Hf O O O O O Hf O Ge O O O Ge O O O O B Ge O O Ge O O B O O Ge Ge O", "tags": "01110100010100111001001000001100110001001010111011101010000110101111011111221112112122221122211211111212211122222222111112111212122112122221122211111111111111111111111", "positions_angstrom": [[2.293, 9.936, 7.156], [7.187, 0.404, 10.514], [5.35, 5.667, 12.237], [2.774, 5.736, 10.412], [10.026, 10.475, 7.362], [9.258, 7.027, 12.09], [7.614, 9.796, 6.053], [3.198, 8.731, 6.562], [0.568, 2.601, 8.63], [4.776, 9.841, 12.439], [9.346, 1.275, 5.265], [3.777, 9.845, 11.156], [1.461, 1.271, 8.637], [9.196, 4.045, 5.396], [4.903, 4.248, 12.853], [6.749, 5.906, 9.674], [6.726, 6.363, 12.723], [6.15, 9.936, 8.208], [1.002, 10.329, 8.056], [9.054, 3.842, 10.527], [3.392, 6.002, 7.438], [3.493, 7.612, 7.715], [10.194, 4.788, 11.222], [0.441, 7.893, 5.762], [5.853, 1.203, 6.247], [0.282, 7.858, 7.403], [1.754, 5.787, 7.505], [6.083, 5.442, 6.704], [5.461, 5.56, 10.62], [4.569, 0.153, 10.011], [0.398, 6.431, 8.214], [9.341, 2.633, 6.185], [7.366, 7.27, 10.319], [3.666, 3.286, 10.759], [2.081, 8.043, 5.49], [0.166, 2.857, 7.088], [4.703, 9.292, 6.08], [2.986, 4.301, 9.7], [6.062, 10.117, 6.592], [10.09, 9.16, 5.181], [0.246, 10.062, 14.891], [6.029, 2.026, 8.708], [2.856, 6.941, 11.443], [9.2, 10.286, 5.956], [0.771, 9.586, 9.535], [1.567, 3.728, 9.232], [0.896, 10.248, 11.03], [9.614, 5.577, 7.618], [0.118, 1.165, 11.141], [3.62, 3.315, 12.392], [9.678, 2.888, 9.399], [6.267, 6.156, 8.147], [4.021, 6.642, 12.608], [4.55, 5.86, 6.237], [3.352, 8.311, 10.762], [10.116, 6.56, 5.25], [7.469, 5.895, 5.931], [5.995, 3.833, 6.708], [8.076, 2.392, 7.165], [6.009, 0.53, 9.401], [3.719, 1.889, 13.092], [9.087, 5.544, 6.041], [9.778, 1.837, 12.357], [3.85, 4.76, 8.408], [0.357, 9.25, 12.212], [1.361, 6.842, 12.086], [7.822, 4.699, 9.909], [0.005, 6.368, 11.305], [6.465, 2.39, 7.19], [8.653, 2.86, 11.748], [0.23, 6.776, 9.751], [7.7, 7.432, 11.916], [6.298, 4.577, 20.184], [7.72, 0.096, 19.148], [4.628, 0.503, 21.81], [8.12, 1.764, 23.389], [9.807, 10.147, 19.854], [1.205, 5.559, 19.406], [3.658, 7.691, 14.694], [6.366, 2.916, 23.818], [5.508, 8.236, 15.013], [4.429, 5.52, 19.687], [9.866, 4.35, 22.286], [0.484, 2.267, 19.213], [4.627, 5.752, 21.804], [9.873, 0.474, 23.763], [1.117, 0.508, 21.805], [4.622, 7.012, 23.386], [1.251, 7.338, 14.731], [8.138, 3.628, 16.84], [9.876, 8.165, 23.816], [8.123, 8.48, 22.003], [4.625, 8.479, 21.997], [1.278, 9.481, 18.41], [9.426, 6.144, 15.913], [4.621, 1.765, 23.389], [9.788, 9.109, 16.858], [4.541, 0.517, 19.747], [6.513, 5.731, 15.821], [5.394, 9.61, 16.438], [2.709, 9.105, 13.629], [1.118, 1.765, 23.388], [2.936, 6.904, 19.88], [1.117, 3.232, 21.996], [1.119, 7.016, 23.382], [2.944, 9.668, 20.24], [3.367, 8.587, 16.403], [9.978, 2.68, 17.65], [6.377, 0.474, 23.76], [4.62, 3.226, 21.994], [2.87, 5.723, 23.748], [9.873, 9.602, 22.289], [8.116, 5.758, 21.805], [2.869, 4.346, 22.284], [8.118, 3.231, 21.998], [1.112, 5.756, 21.803], [1.757, 6.68, 17.675], [2.838, 4.411, 20.053], [0.49, 4.508, 17.675], [8.564, 6.493, 19.87], [6.296, 9.813, 20.242], [2.87, 8.162, 23.814], [8.295, 8.364, 19.014], [2.965, 8.308, 18.407], [10.43, 7.268, 19.47], [6.371, 5.723, 23.762], [7.739, 5.616, 18.311], [6.37, 8.164, 23.819], [0.897, 5.814, 16.035], [6.376, 9.598, 22.292], [8.128, 0.507, 21.807], [1.366, 0.626, 19.722], [6.865, 3.415, 18.615], [6.369, 4.349, 22.288], [10.246, 0.977, 16.697], [9.868, 2.916, 23.816], [2.87, 0.473, 23.756], [8.122, 7.012, 23.39], [2.869, 2.914, 23.814], [3.013, 1.648, 19.408], [9.839, 4.912, 20.142], [1.122, 8.482, 21.992], [9.867, 5.724, 23.758], [2.873, 9.598, 22.289], [7.054, 10.24, 17.353], [8.055, 5.38, 16.562], [4.782, 6.831, 18.079], [4.748, 0.545, 15.29], [6.472, 1.187, 13.2], [4.997, 5.681, 16.717], [1.041, 4.192, 14.908], [6.005, 1.726, 19.096], [5.087, 4.302, 17.856], [2.188, 3.901, 12.862], [10.278, 10.208, 16.169], [7.452, 0.12, 12.233], [2.42, 0.16, 11.34], [7.433, 8.896, 12.486], [0.999, 8.895, 13.842], [8.422, 2.099, 18.835], [3.669, 5.806, 15.604], [1.161, 3.553, 13.728], [4.466, 9.738, 18.226], [8.947, 0.61, 12.98], [4.855, 0.69, 13.584], [10.057, 8.822, 18.593], [0.244, 2.584, 13.402]]}, "structure_after_r2SCAN": {"cell_angstrom": [10.5, 10.5, 29.0], "elements": "O O Si O O O O Si Si O O Si O O O Si O O Si Si Si O O Si O O O Si O O Si Si O O O O O Si Si O O O Si Si O O Si O O Si O O O O O O O O O Si O Si Si O O O O Si Si O O Si O Hf O Hf O Hf Hf O O Hf Hf O O O O Hf O O O O O O O Hf O Hf O Hf O Hf O O Hf O O Hf O O O Hf O Hf O O O O O Hf O O O Hf O O O O Hf Hf O Hf Hf Hf O O O Hf O O O O O Hf O Ge O O O Ge O O O O B Ge O O Ge O O B O O Ge Ge O", "tags": "01110100010100111001001000001100110001001010111011101010000110101111011111221112112122221122211211111212211122222222111112111212122112122221122211111111111111111111111", "positions_angstrom": [[2.293, 9.936, 7.156], [7.048, 0.405, 10.589], [5.299, 5.666, 12.23], [2.733, 5.761, 10.362], [10.026, 10.475, 7.362], [9.196, 6.987, 12.085], [7.614, 9.796, 6.053], [3.198, 8.731, 6.562], [0.568, 2.601, 8.63], [4.621, 9.833, 12.434], [9.346, 1.275, 5.265], [3.668, 9.862, 11.124], [1.461, 1.271, 8.637], [9.196, 4.045, 5.396], [4.861, 4.254, 12.865], [6.722, 5.914, 9.682], [6.67, 6.351, 12.731], [6.15, 9.936, 8.208], [1.002, 10.329, 8.056], [9.028, 3.846, 10.512], [3.392, 6.002, 7.438], [3.493, 7.612, 7.715], [10.174, 4.77, 11.222], [0.441, 7.893, 5.762], [5.853, 1.203, 6.247], [0.282, 7.858, 7.403], [1.754, 5.787, 7.505], [6.083, 5.442, 6.704], [5.431, 5.546, 10.615], [4.472, 0.162, 9.973], [0.398, 6.431, 8.214], [9.341, 2.633, 6.185], [7.301, 7.29, 10.334], [3.624, 3.308, 10.78], [2.081, 8.043, 5.49], [0.166, 2.857, 7.088], [4.703, 9.292, 6.08], [2.972, 4.311, 9.696], [6.062, 10.117, 6.592], [10.09, 9.16, 5.181], [0.042, 9.96, 14.902], [6.029, 2.026, 8.708], [2.8, 6.951, 11.409], [9.2, 10.286, 5.956], [0.767, 9.546, 9.501], [1.562, 3.729, 9.221], [0.788, 10.19, 11.006], [9.614, 5.577, 7.618], [-0.074, 1.054, 11.038], [3.571, 3.335, 12.413], [9.673, 2.908, 9.384], [6.267, 6.156, 8.147], [3.956, 6.627, 12.566], [4.55, 5.86, 6.237], [3.272, 8.324, 10.722], [10.116, 6.56, 5.25], [7.469, 5.895, 5.931], [5.995, 3.833, 6.708], [8.076, 2.392, 7.165], [5.942, 0.528, 9.405], [3.662, 1.901, 13.09], [9.087, 5.544, 6.041], [9.693, 1.786, 12.289], [3.85, 4.76, 8.408], [0.21, 9.208, 12.176], [1.316, 6.822, 12.066], [7.812, 4.724, 9.9], [-0.045, 6.352, 11.298], [6.465, 2.39, 7.19], [8.599, 2.859, 11.717], [0.177, 6.771, 9.747], [7.644, 7.42, 11.931], [5.887, 4.411, 20.143], [7.309, -0.08, 19.165], [4.189, 0.328, 21.767], [7.681, 1.59, 23.346], [9.392, 9.947, 19.814], [0.773, 5.374, 19.328], [3.366, 7.498, 14.685], [5.927, 2.741, 23.774], [5.197, 8.059, 15.035], [3.996, 5.319, 19.649], [9.427, 4.176, 22.243], [0.045, 2.108, 19.247], [4.188, 5.578, 21.761], [9.434, 0.3, 23.72], [0.678, 0.334, 21.762], [4.183, 6.838, 23.343], [0.864, 7.23, 14.689], [7.746, 3.431, 16.829], [9.436, 7.991, 23.773], [7.684, 8.306, 21.959], [4.186, 8.305, 21.954], [0.858, 9.275, 18.359], [8.98, 5.967, 15.852], [4.182, 1.59, 23.346], [9.406, 8.954, 16.778], [4.115, 0.334, 19.704], [6.085, 5.467, 15.765], [5.026, 9.438, 16.443], [2.49, 8.94, 13.61], [0.678, 1.591, 23.344], [2.512, 6.711, 19.826], [0.678, 3.058, 21.953], [0.68, 6.841, 23.339], [2.505, 9.489, 20.203], [3.011, 8.417, 16.364], [9.572, 2.501, 17.663], [5.938, 0.3, 23.717], [4.181, 3.052, 21.951], [2.43, 5.548, 23.705], [9.434, 9.428, 22.246], [7.677, 5.584, 21.762], [2.429, 4.171, 22.24], [7.678, 3.057, 21.955], [0.672, 5.581, 21.759], [1.345, 6.509, 17.613], [2.402, 4.221, 20.008], [0.073, 4.335, 17.6], [8.118, 6.309, 19.82], [5.861, 9.611, 20.209], [2.431, 7.988, 23.771], [7.873, 8.182, 18.956], [2.555, 8.123, 18.362], [9.99, 7.066, 19.376], [5.932, 5.549, 23.719], [7.303, 5.451, 18.248], [5.931, 7.99, 23.776], [0.456, 5.7, 15.971], [5.937, 9.424, 22.248], [7.689, 0.333, 21.764], [0.935, 0.436, 19.661], [6.453, 3.225, 18.591], [5.93, 4.175, 22.245], [9.912, 0.81, 16.717], [9.429, 2.742, 23.773], [2.431, 0.299, 23.713], [7.683, 6.838, 23.347], [2.43, 2.74, 23.771], [2.578, 1.407, 19.228], [9.401, 4.737, 20.08], [0.683, 8.308, 21.949], [9.428, 5.55, 23.715], [2.434, 9.424, 22.246], [6.66, 10.102, 17.362], [7.631, 5.172, 16.509], [4.369, 6.614, 18.035], [4.439, 0.407, 15.3], [6.358, 1.062, 13.366], [4.587, 5.45, 16.688], [0.738, 4.17, 14.776], [5.594, 1.566, 19.152], [4.66, 4.075, 17.822], [2.161, 3.951, 12.904], [9.965, 10.057, 16.145], [7.337, 0.1, 12.298], [2.296, 0.149, 11.349], [7.378, 8.874, 12.522], [0.772, 8.803, 13.827], [8.005, 1.916, 18.826], [3.288, 5.617, 15.554], [1.062, 3.53, 13.64], [4.086, 9.514, 18.224], [8.838, 0.631, 12.997], [4.696, 0.632, 13.622], [9.626, 8.635, 18.521], [0.294, 2.472, 13.226]]}, "run_times": ["melt and quench of 2 cells with the learned potential PET-MAD, 64 runs (167 atoms): 2,628 to 5,734 s each on 4 vCPUs (AMD EPYC, Intel Xeon).", "r²SCAN relaxation, 127 runs (167 atoms): 89 to 947 s each on 16 vCPUs (AMD EPYC, Intel Xeon).", "HSE06 single point, 4 runs (167 atoms): 550 to 1,149 s each on 16 vCPUs (AMD EPYC, Intel Xeon)."]}